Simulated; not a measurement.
{"formula": "Hf2Te3", "space_group": "P-1", "property": "Bader charges", "method": {"name": "r²SCAN+rVV10, with Bader's analysis of the density", "program": "our DFT code", "known_error": "In our tests on over 100 crystals, our DFT code's and VASP's mean charges of an element differed by 0.01 e in the median, and by about 0.3 e at most, in perchlorates, where our DFT code's match a calculation with all the electrons."}, "notes": ["Sites are numbered by element in the order of the structure's list, and are given only where an element's atoms differ by 0.05 e or more.", "A Bader charge is not an oxidation state: in a salt it's usually smaller, and in an alloy it also counts how the atoms share the space.", "Our own script averages the atoms' charges, and gives any maximum of the density on a bond between two like atoms of a non-metal or metalloid to those atoms.", "Electrons between the atoms, as in an electride, count as an atom's unless the density has a maximum there.", "The values leave out spin–orbit coupling."], "values": {"mean_charges_e": {"Hf": 1.57, "Te": -1.05}, "charges_of_unlike_sites_e": {"Hf1": 1.59, "Hf2": 1.5, "Hf3": 1.58, "Hf4": 1.62, "Te1": -1.02, "Te2": -1.05, "Te3": -0.97, "Te4": -1.03, "Te5": -1.13, "Te6": -1.08}, "mean_basin_volumes_Å3": {"Hf": 15.7, "Te": 35.4}}, "structure": {"cell": {"a": 7.713, "b": 8.084, "c": 9.525, "alpha": 90.73, "beta": 104.78, "gamma": 105.83}, "sites": [["Hf", "2i", 0.008, 0.2428, 0.0173], ["Hf", "2i", 0.3331, 0.8366, 0.8366], ["Hf", "2i", 0.3431, 0.1135, 0.3352], ["Hf", "2i", 0.3495, 0.5616, 0.3544], ["Te", "2i", 0.0501, 0.5055, 0.7975], ["Te", "2i", 0.0608, 0.0258, 0.7942], ["Te", "2i", 0.2555, 0.31, 0.541], ["Te", "2i", 0.2643, 0.8174, 0.5218], ["Te", "2i", 0.3883, 0.8367, 0.1487], ["Te", "2i", 0.406, 0.3628, 0.1271]], "relaxed_in": "r²SCAN+rVV10", "starting_structure": "a guess, made by putting other elements into another crystal's structure, and relaxing or resizing it with learned potentials"}, "ground_state": {"method": "r²SCAN+rVV10", "program": "our DFT code", "energy_above_hull_meV_per_atom": 17, "magnetic_order": "none"}, "notes_on_the_results": {"notes": ["The remaining notes are on the crystal's structure and ground state.", "Another structure of this formula, one from the Materials Project in space group R-3, lies 6 meV per atom below the crystal."]}, "run_times": {"this_property": ["Our DFT code, r²SCAN+rVV10 single point with Bader charges (20 atoms, 192 k-points): 2.4 min on 16 vCPUs (Intel Xeon)."]}}